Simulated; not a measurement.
{"formula": "CaSnAs", "space_group": "P4/nmm", "property": "Mössbauer parameters", "of": {"nucleus": "119Sn"}, "method": {"name": "r²SCAN+rVV10", "program": "dft", "known_error": "In our tests its isomer shifts missed 27 measured ones by 0.12 mm/s on average, and its splittings were typically a quarter off, and too large for tin(II)."}, "notes": ["The parameters are for atoms at rest. Velocities are for the γ ray of 23.87 keV. The splitting has the sign of eQVzz, for the excited level's tabulated quadrupole moment Q of −132 mb (Stone, IAEA, INDC(NDS)-0833, 2021).", "The isomer shift is against CaSnO₃ or SnO₂, from the density at the nucleus by a straight line that is fitted to the measured shifts of 27 sites. How well it ranks similar crystals hasn't been tested.", "Spin–orbit coupling is left out, which can move the gradients at and beside Sn. In our tests it moved some heavy elements' by next to nothing, and Bi's in Bi₂Se₃ by over half."], "values": {"sites": {"Sn": {"isomer_shift_mm_per_s": 2.3, "quadrupole_splitting_mm_per_s": 1.08, "Vzz_1e21_V_per_m2": -13.1, "asymmetry": 0, "Vzz_axis": "along c (towards a neighbouring As)"}}}, "structure": {"origin_choice": 2, "cell": {"a": 4.235, "c": 8.944}, "sites": [["Ca", "2c", 0.25, 0.25, 0.1628], ["Sn", "2c", 0.25, 0.25, 0.5456], ["As", "2c", 0.25, 0.25, 0.8313]], "relaxed_in": "r²SCAN+rVV10", "starting_structure": "a calculated one, made by putting other elements into a structure from the Materials Project or the Crystallography Open Database and relaxing it with the learned potential PET-OMat"}, "ground_state": {"method": "r²SCAN+rVV10", "program": "dft", "energy_above_hull_meV_per_atom": 0, "magnetic_order": "none"}, "notes_on_the_results": {"notes": ["By Löwdin's projections, Sn's valence shell holds 1.48 s and 2.48 p electrons, of which the p orbital along the axis of Vzz holds 0.85 electrons, and the two across it 0.81 each on average. These counts move charge from anions to cations, so they compare only between sites with like neighbours, and to about 0.03 electron. In our tests an imbalance of under 0.2 electron followed the gradient poorly. In a few test crystals an s electron was worth about +3.6 mm/s of shift, and a p electron −0.4."]}, "run_times": {"this_property": ["r²SCAN+rVV10 single point with electric field gradients (6 atoms, 2,400 k-points): 12 s on 16 vCPUs (AMD EPYC).", "r²SCAN+rVV10 single point with electric field gradients (6 atoms, 1,152 k-points): 17 s on 4 vCPUs (AMD EPYC).", "r²SCAN+rVV10 single point (6 atoms, 576 k-points): 26 s on 4 vCPUs (AMD EPYC).", "Together these used 6.1 vCPU-minutes."]}}